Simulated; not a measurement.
{"formula": "ZnAl2O4", "space_group": "Fd-3m", "property": "relaxed structure and ground state", "method": {"name": "optB86b-vdW", "program": "VASP 6.6.1", "in_general": "The crystal is relaxed with density functional theory in VASP, a plane-wave PAW code, using optB86b-vdW, a nonlocal van der Waals functional, with spin. DFT starts from a learned potential's guess (PET-MAD or PET-OMat) where that lies near the starting structure, and from the starting structure too where the guess goes far. A few collinear magnetic orders are tried wherever a moment survives, and the relaxation keeps the starting symmetry unless such an order lowers it. All this is at 0 K, for perfectly ordered crystals, without zero-point energy, spin–orbit coupling or a Hubbard U. VASP gives the energies, forces and stresses, and our own optimiser moves the atoms and the cell, with the stress corrected for the finite cutoff."}, "values": {"volume_Å3_per_atom": 9.59, "density_g_per_cm3": 4.54, "formation_energy_eV_per_atom": -2.816, "band_gap_eV": 4.03, "least_direct_gap_eV": 4.03, "magnetic_order": "none"}, "structure": {"origin_choice": 2, "cell": {"a": 8.127}, "sites": [["Zn", "8a", 0.125, 0.125, 0.125], ["Al", "16d", 0.5, 0.5, 0.5], ["O", "32e", 0.2641, 0.2641, 0.2641]], "relaxed_in": "optB86b-vdW", "starting_structure": "a measured one from the Crystallography Open Database", "before_relaxation": {"space_group": "Fd-3m", "origin_choice": 2, "cell": {"a": 8.085}, "sites": [["Zn", "8a", 0.125, 0.125, 0.125], ["Al", "16d", 0.5, 0.5, 0.5], ["O", "32e", 0.2644, 0.2644, 0.2644]]}}, "measured": ["Measured at an unlisted temperature: a = 8.085 Å (Popovic et al., American Mineralogist, 2009; COD 9013642). The relaxed volume is 1.6% larger. In the measured cell, the relaxed fractional coordinates put every atom within 0.01 Å of its measured place."], "notes_on_the_results": {"notes": ["Relaxed ZnAl₂O₄: space group Fd-3m, 14 atoms in the primitive cell, 9.59 Å³ per atom, 4.54 g/cm³", "Neighbours: Zn has 4 O at 1.96 Å [ZnO₄ tetrahedron]. Al has 6 O at 1.92 Å [AlO₆ octahedron, angles 83 to 97°]. O has 3 Al at 1.92 Å and 1 Zn at 1.96 Å. The shortest Al–Al distance is 2.87 Å, Zn–Al 3.37 Å and Zn–Zn 3.52 Å.", "Formation energy: −2.816 eV per atom, from hcp Zn (space group P6_3/mmc), fcc Al (space group Fm-3m) and O₂ molecules.", "Magnetism: no moments survive from a start with parallel spins.", "Band gap (optB86b-vdW): 4.03 eV, direct, at Γ."]}, "run_times": {"this_calculation": ["VASP, optB86b-vdW single point, 2 runs (14 atoms): 34 s (4×4×4 k-mesh, spin-polarised, light settings) and 53 s (6×6×6 k-mesh) on 16 vCPUs.", "The learned potential PET-OMat, finite-difference Hessian to precondition DFT's relaxation (14 atoms): 8 s on 4 vCPUs (Intel Xeon).", "VASP, optB86b-vdW relaxation (14 atoms, 4×4×4 k-mesh, 3 steps): 1.8 min on 16 vCPUs (Intel Xeon).", "VASP, optB86b-vdW single point with band energies (14 atoms, 4×4×4 k-mesh, bands at 52 k-points): 2.0 min on 16 vCPUs (Intel Xeon).", "Together these used 86 vCPU-minutes."]}}